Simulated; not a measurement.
{"formula": "Bi(HSeO3)(SeO3)", "space_group": "Cc", "property": "effective masses", "method": {"name": "r²SCAN+rVV10 without spin–orbit coupling or phonons, as the bare bands' conductivity masses, averaged over each edge's carriers at 300 K", "program": "The DFT code and BoltzTraP2 26.3.1"}, "notes": ["The layers lie in the ab plane.", "A carrier's mass is the harmonic mean over directions.", "The distance to the next band is the least at one k-point, among the states within 0.1 eV of the edge.", "Spin–orbit coupling on its heavy atoms can change the masses markedly.", "Coordinates of k are in the reciprocal axes of the conventional cell.", "The remaining notes are on the crystal's structure and ground state.", "Without spin–orbit coupling, a wide gap in r²SCAN+rVV10 of an oxide of Bi is typically within about 10% of the measured edge of absorption.", "With spin–orbit coupling a gap in r²SCAN+rVV10 is usually too narrow, so it needn't be nearer the real one than the gap without."], "caution": "Some of these results are doubtful; see the notes after them.", "structure": {"cell": {"a": 5.483, "b": 7.547, "c": 13.939, "beta": 89.24}, "sites": [["Bi", "4a", 0, 0.1936, 0], ["H", "4a", -0.0843, 0.1082, 0.7994], ["Se", "4a", 0.456, 0.0667, 0.1404], ["Se", "4a", 0.478, 0.3081, 0.822], ["O", "4a", 0.2599, 0.2468, 0.3576], ["O", "4a", 0.2215, 0.3257, 0.6235], ["O", "4a", 0.3267, 0.3543, 0.9256], ["O", "4a", 0.2435, 0.2313, 0.1299], ["O", "4a", 0.4093, -0.0261, 0.0276], ["O", "4a", 0.5592, 0.5278, 0.789]], "relaxed_in": "r²SCAN+rVV10", "starting_structure": "a calculated one from the Materials Project"}, "values": {"electron_mass_mₑ": 1.6, "electron_masses_by_direction_mₑ": {"along b": 1.2, "at 9° from the normal to the bc plane": 1.4, "at 9° from c": 3.2}, "electron_mass_within_layers_mₑ": 1.3, "electron_density_of_states_mass_mₑ": 3.7, "effective_density_of_conduction_states_at_300_K_per_cm3": 1.8e+20, "conduction_bottom_at": "near k = (0.14, 0.57, 0.11)", "distance_to_the_next_conduction_band_eV": 0.19, "hole_mass_mₑ": 3.6, "hole_masses_by_direction_mₑ": {"along b": 2.1, "along a": 3.1, "along c": 34}, "hole_mass_within_layers_mₑ": 2.5, "hole_density_of_states_mass_mₑ": 7.6, "effective_density_of_valence_states_at_300_K_per_cm3": 5.3e+20, "valence_top_at": "zone-boundary point k = (0.5, 0.5, 0.5)", "distance_to_the_next_valence_band_eV": 0.21}, "ground_state": {"method": "r²SCAN+rVV10", "program": "dft", "energy_above_hull_meV_per_atom": 27, "magnetic_order": "none"}, "notes_on_the_results": {"notes": ["The remaining notes are on the crystal's structure and ground state.", "The crystal's relaxation moved far from the starting structure."], "on_the_method": {"known_error": "We have no test on bands as narrow as its holes', whose masses depend strongly on the functional, and whose real carriers often hop as small polarons."}}, "run_times": {"this_property": ["r²SCAN+rVV10 single point with band energies, 6 runs (20 atoms, 30 k-points): from 16 s (bands at 57 k-points) to 98 s (bands at 320 k-points) on 16 vCPUs, summing to 6.4 min.", "r²SCAN+rVV10 single point with band energies (20 atoms, 30 k-points, bands at 1 k-point): 37 s on 4 vCPUs (Intel Xeon).", "BoltzTraP2, band interpolation and Boltzmann transport (20 atoms, 5 bands, 600 irreducible k-points): 24 s on 4 vCPUs (AMD EPYC).", "Together these used 1.8 vCPU-hours."]}}